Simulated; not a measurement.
{"formula": "LaYO3", "space_group": "C2", "property": "Pockels effect", "method": {"name": "r²SCAN perturbation theory for χ⁽²⁾, the Raman tensors, the Born charges and the vibrations at Γ, in a clamped cell at 0 K and at low optical frequency", "program": "The DFT code, with our own scripts for combining those by Veithen, Gonze and Ghosez's formula", "known_error": "In our tests on ten bulk crystals with gaps over 1.5 eV in r²SCAN, a main entry was typically 16% from the measured one and 0.6 to 1.3 times it, but three or four times off against films of AlN and GaN, and other entries were rougher."}, "notes": ["r is in Voigt's notation, with x along a, y along b and z normal to both. Symmetry gives the entries that aren't listed, and all change sign in the inverted crystal.", "Each largest value is over all polarisations of the light and directions of the field. The field's sense, which isn't given, is the one that makes r positive, and its parts' signs follow that.", "A field E changes the refractive index n by −n³rE/2.", "The electrons' and the ions' parts are given for the six largest entries only.", "The remaining notes are on the crystal's structure and ground state.", "The gap in r²SCAN is typically 20 to 30% too narrow, by our tests."], "caution": "The crystal's structure or ground state is in some doubt; see the notes after the results.", "values": {"largest_r_pm_per_V": 0.49, "largest_n3r_pm_per_V": 3.79, "largest_n3r_over_the_permittivity_along_the_field_pm_per_V": 0.25, "of_the_largest_r": {"light_polarised": "at θ = 9° from z and φ = 109° from x", "field": "at θ = 85° from z and φ = 94° from x", "electrons_part_pm_per_V": 0.07, "ions_part_pm_per_V": 0.43, "clamped_permittivity_along_the_field": 15.1, "vibrations_that_give_most": [{"frequency_cm-1": 292, "part_pm_per_V": 0.21, "kinetic_energy": "96% on O"}, {"frequency_cm-1": 319, "part_pm_per_V": -0.16, "kinetic_energy": "94% on O"}, {"frequency_cm-1": 251, "part_pm_per_V": 0.15, "kinetic_energy": "79% on O and 13% on Y"}]}, "of_the_largest_n3r_over_the_permittivity": {"light_polarised": "at θ = 3° from z and φ = 180° from x", "field": "along b", "refractive_index": 1.975, "r_pm_per_V": 0.49, "electrons_part_pm_per_V": 0.07, "ions_part_pm_per_V": 0.43, "clamped_permittivity_along_the_field": 15.1, "vibrations_that_give_most": [{"frequency_cm-1": 292, "part_pm_per_V": 0.22, "kinetic_energy": "96% on O"}, {"frequency_cm-1": 319, "part_pm_per_V": -0.17, "kinetic_energy": "94% on O"}]}, "r_pm_per_V": {"r32": -0.49, "r22": -0.36, "r61": 0.31, "r12": 0.25, "r43": -0.15, "r41": 0.12, "r52": 0.04, "r63": 0.0}, "electrons_parts_pm_per_V": {"r32": -0.07, "r22": -0.05, "r61": 0.17, "r12": 0.17, "r43": -0.07, "r41": 0.0}, "ions_parts_pm_per_V": {"r32": -0.42, "r22": -0.31, "r61": 0.14, "r12": 0.08, "r43": -0.09, "r41": 0.12}, "refractive_indices_for_light_polarised": {"at θ = 38° from z and φ = 180° from x": 1.974, "along b": 1.975, "at θ = 52° from z and φ = 0° from x": 1.979}}, "structure": {"cell": {"a": 15.567, "b": 10.954, "c": 11.018, "beta": 134.92}, "sites": [["La", "2a", 0, 0, 0], ["La", "2a", 0, 0.4953, 0], ["La", "4c", 0.0269, 0.7777, 0.7741], ["La", "4c", 0.0336, 0.278, 0.2872], ["La", "4c", 0.2481, 0.0284, 0.9665], ["Y", "2b", 0, 0.0614, 0.5], ["Y", "2b", 0, 0.559, 0.5], ["Y", "4c", 0.2437, 0.7788, 0.7382], ["Y", "4c", 0.2484, 0.2778, 0.7458], ["Y", "4c", 0.2487, 0.5279, 0.5343], ["O", "4c", 0.1081, 0.9092, 0.6978], ["O", "4c", 0.1137, 0.411, 0.5221], ["O", "4c", 0.1156, 0.6517, 0.0206], ["O", "4c", 0.1182, 0.1801, 0.7449], ["O", "4c", 0.1216, 0.1498, 0.2201], ["O", "4c", 0.122, 0.6713, 0.4853], ["O", "4c", 0.1276, 0.3681, 0.995], ["O", "4c", 0.1301, 0.8788, 0.2712], ["O", "4c", 0.1473, 0.6387, 0.769], ["O", "4c", 0.1534, 0.1329, 0.5233], ["O", "4c", 0.1536, 0.9119, 0.0278], ["O", "4c", 0.1591, 0.4181, 0.2934]], "relaxed_in": "r²SCAN", "starting_structure": "a guess, made by putting other elements into another crystal's structure, and relaxing or resizing it with learned potentials"}, "ground_state": {"method": "r²SCAN", "program": "dft", "energy_above_hull_meV_per_atom": 29, "magnetic_order": "none"}, "notes_on_the_results": {"notes": ["The electrons' response keeps r²SCAN's own gap, which is about 3.8 eV on its k-mesh, though a mesh can miss the band edges. The cell is clamped, as above its acoustic resonances, so the part that a piezoelectric strain adds is left out.", "The product n³r is largest for about the same light and field as r.", "The remaining notes are on the crystal's structure and ground state.", "Another structure of this formula, one from the Materials Project in space group Pnma, lies 13 meV per atom below the crystal."]}, "run_times": {"this_property": ["r²SCAN DFPT Raman tensors and χ⁽²⁾ with their ground state (40 atoms, 2×2×2 k-mesh, further k-points of its own for the field's response): 3.0 min on 16 vCPUs (AMD EPYC).", "r²SCAN DFPT Γ-point phonons, permittivity and Born charges with their ground state (40 atoms, 16 k-points, further k-points of its own for the field's response): 2.9 min on 16 vCPUs (AMD EPYC).", "Together these used 93 vCPU-minutes."]}}